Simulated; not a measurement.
{"film": "amorphous Ga–Zn oxide (Ga:Zn = 1:1)", "defect": "an oxygen vacancy", "method": "Plane-wave PAW DFT in VASP 6.6.1, with the potentials In_d, Ga_d_GW, Zn, O and H, at 450 eV, in a periodic amorphous cell of about 72 metal atoms, made self-consistent at the one k-point (¼, ¼, ¼). Each run begins with a rough one in PBEsol, which in a charged cell gives a BRMIX warning, as it starts from neutral atoms. Every run is a single point at a structure that r²SCAN relaxed in our DFT code, in a cell that a learned potential had quenched. A defect's structure is a minimum from a search about one site. It needn't be the lowest there, nor its charge the stable one. The cell has one defect for about 100 O, and a uniform background cancels any charge. Its O are matched to the perfect film's by the least movement, which also names any vacant site, and a distance from the defect is from the nearest of that site and its H. r²SCAN and LAK are meta-GGAs, and HSE06 is a screened hybrid. A shift is a core electron's binding energy, as XPS sees it, less its element's mean in the perfect cell. An initial-state shift has no hole, and is that of the depth of r²SCAN's 1s level, for the metals too. A shift with the hole comes from the cost in total energy of taking an electron from one atom's O 1s, In 3d, Ga 2p or Zn 2p shell and out of the cell, while the valence electrons relax, without spin, and the atoms and the other core electrons are held. That cost less the 1s level's depth is set against its mean over eight O, or two atoms of that metal, drawn at random from the perfect cell, and the difference is added to the initial-state shift. A defect's cell is aligned with the perfect one on the levels of the half of the atoms that lie furthest from the defect. The atoms described are any hydroxyl's O, the nearest metal to any H on metal and, where electrons are trapped, the nearby metal or pair of metals whose spheres gain most s electrons in r²SCAN. Beside an H, those must also match the metals that hold the electrons in our DFT code. If that leaves no O or no metal, the most changed one is added, which is that within 4 Å whose 1s level the defect moves most, up or down. In, Ga and Zn count as bonded to O within 2.65, 2.35 and 2.5 Å, and to H within 2.45, 2.2 and 2.25, and H to O within 1.3.", "film's_making": "The film is modelled by 8 cubic, periodic and stoichiometric cells of 162 atoms, with no surface and no hydrogen of their own. A learned potential cooled each from a melt, at 10 K/ps from 1,900 to 700 K, at no pressure. r²SCAN relaxed the cells to zero pressure, though a cube keeps a shear stress of about 1 GPa, and aged them: it put a vacancy (neutral, and +2) or a proton at each O, or a hydride beside each metal atom, relaxed, undid that and relaxed again, and kept any form that was over 0.04 eV lower with no O–O or metal–metal bond. A wider search can still find lower ones. A sputtered or ALD film isn't made so, and its structure may differ.", "known_errors": "An initial-state shift can have the wrong sign beside a defect: in our first 450 or so defects, r²SCAN's hole added 0.4 to 1.0 eV at a hydroxyl, and took 0.3 to 1.0 eV from a metal with trapped electrons, 0.2 ± 0.1 from a hydride's metal and 0.1 ± 0.2 from an O beside a vacancy. Beside a charged defect that was alone, with no free carriers, the shifts would be roughly 0.2 eV higher for each positive charge and lower for each negative one, which can be 100% of them, and that isn't added. The few drawn atoms leave the zero of the shifts with a hole unsure by about 0.04 eV, or 8% of a shift of 0.5 eV. In five defects' cells, a cutoff of 600 eV or four k-points moved r²SCAN's shifts by at most 0.01 eV, or 2% of their mean size. Between gases, such shifts were within about 5% of those of PySCF with all electrons, though each metal had only two or three gases. No larger cell was tried, and no second code has repeated a film.", "lab_check": "Against hydroxyls' measured O 1s shifts in eight crystalline hydroxides and oxyhydroxides, r²SCAN's were 14% (0.16 eV) off on average, mostly too small, which passes our bar of 25%. LAK's and HSE06's were 12% off. In amorphous InGaZnO₄, ZnGa₂O₄ and ZnAl₂O₄, seven separations of O 1s from a metal's line, less the same in that metal's own oxide, were 92% (0.23 eV) off in r²SCAN, which misses that bar, though the sources themselves scatter by 0.1 to 0.3 eV. The shifts of metal–metal bonds in GaSe and InSe had the right sign and were 33% too small, but are too few for a test. No shift at a vacancy or a hydride was checked.", "series": "XPS shifts: oxygen vacancies in amorphous Ga–Zn oxide (Ga:Zn = 1:1)", "cell": {"name": "cell 5, site 85", "atoms_with_no_defect": "Ga36 Zn36 O90", "side_Å": 12.7, "film's_density_g/cm³": 5.17}, "charge": "0", "metals_about_the_vacant_site_in_the_perfect_film": "Ga2Zn", "atoms_within_4_Å_of_the_defect_or_described_below,_by_their_numbers_in_this_cell,_xyz_in_Å": "the vacant site: 0.00 0.00 0.00; Ga 28: 0.88 0.80 0.16; Ga 9: 0.30 -0.99 -1.38; O 103: 1.43 0.56 1.95; O 127: -2.56 0.31 0.40; Zn 58: -0.36 -0.77 2.55; O 130: 0.88 2.60 -0.09; O 72: -1.38 -0.78 -2.29; O 143: 1.14 -2.54 -0.90; O 74: 0.84 -2.09 1.98; O 117: -1.37 -2.73 -0.07; O 86: 1.01 -0.11 -2.90; Ga 7: -2.66 -1.55 0.45; O 145: -1.60 2.15 -1.80; Zn 64: -0.68 0.97 -3.10; Ga 5: 0.24 -3.40 0.63; Ga 34: -3.04 1.40 -0.98; O 138: 3.22 0.64 -1.23; Zn 62: 2.58 -1.11 2.11; O 73: -2.33 -1.42 2.34; O 124: -1.13 1.05 3.27; Zn 45: -2.74 0.55 2.34; Zn 54: -0.51 3.52 -1.01", "atoms": [{"line": "O 1s of atom 138", "is": "the most changed O within 4 Å", "neighbours_(and_how_many_O_each_metal_has)": "Ga at 1.86 Å (4 O), Ga at 1.88 Å (4 O), Zn at 2.04 Å (4 O)", "from_the_defect_Å": 3.5, "in_the_perfect_film": "Ga at 1.92 Å (4 O), Ga at 1.95 Å (4 O), Ga at 1.98 Å (4 O), Zn at 2.22 Å (4 O)", "moved_from_there_Å": 0.21, "initial-state_shift_in_r²SCAN_eV": 0.37, "of_which_the_change_from_the_perfect_film_eV": -0.88, "shift_with_the_hole_eV": {"r²SCAN": 0.27, "LAK": 0.28, "HSE06": 0.28}}, {"line": "Ga 2p of atom 28", "is": "a metal with a share of the trapped electrons", "neighbours": "O at 1.82 and 1.89 Å; nearest metal Ga at 2.43 Å", "from_the_defect_Å": 1.2, "in_the_perfect_film": "O at 1.81, 1.82, 1.88 and 1.95 Å; nearest metal Zn at 2.93 Å", "moved_from_there_Å": 0.67, "s_electrons_gained_in_r²SCAN": 0.2, "initial-state_shift_in_r²SCAN_eV": 0.55, "of_which_the_change_from_the_perfect_film_eV": 0.13, "shift_with_the_hole_eV": {"r²SCAN": 0.14, "LAK": 0.18, "HSE06": 0.16}}, {"line": "Ga 2p of atom 9", "is": "a metal with a share of the trapped electrons", "neighbours": "O at 1.83, 1.90 and 1.91 Å; nearest metal Ga at 2.43 Å", "from_the_defect_Å": 1.72, "in_the_perfect_film": "O at 1.85, 1.85, 1.89, 1.92 and 2.18 Å; nearest metal Zn at 2.85 Å", "moved_from_there_Å": 0.34, "s_electrons_gained_in_r²SCAN": 0.07, "initial-state_shift_in_r²SCAN_eV": 0.12, "of_which_the_change_from_the_perfect_film_eV": 0.32, "shift_with_the_hole_eV": {"r²SCAN": -0.33, "LAK": -0.33, "HSE06": -0.36}}], "other_atoms_within_4_Å": {"columns": "the atom (and its neighbours), its distance from the defect in Å, its initial-state shift in r²SCAN, and the change in that from the perfect film, in eV", "rows": ["O 103 (Ga2Zn2) 2.48 0.50 0.16", "O 127 (Ga2Zn) 2.61 0.06 0.29", "Zn 58 (5 O) 2.69 0.67 0.51", "O 130 (GaZn2) 2.75 0.13 -0.14", "O 72 (Ga2Zn) 2.78 -0.20 0.04", "O 143 (Ga2Zn) 2.93 -0.61 0.02", "O 74 (GaZn3) 3.00 -0.03 0.15", "O 117 (Ga2Zn, was Ga3Zn) 3.05 -0.08 -0.41", "O 86 (Ga2Zn) 3.07 -0.27 -0.12", "Ga 7 (4 O) 3.11 0.44 0.01", "O 145 (GaZn2) 3.22 -0.37 0.00", "Zn 64 (4 O) 3.32 0.19 0.17", "Ga 5 (5 O) 3.46 -0.15 -0.23", "Ga 34 (4 O) 3.48 -0.26 0.14", "Zn 62 (4 O) 3.51 0.06 0.05", "O 73 (GaZn3) 3.60 0.19 0.12", "O 124 (GaZn3) 3.62 0.28 -0.18", "Zn 45 (4 O) 3.64 0.07 -0.08", "Zn 54 (4 O) 3.69 0.21 -0.11"]}, "initial-state_shifts_in_r²SCAN_of_the_cell's_89_O": {"mean_change_from_the_perfect_film_of_the_12_within_4_Å_eV": -0.08, "greatest_eV": {"here": 0.73, "at_the_same_sites_in_the_perfect_film": 1.25}, "number_over_+0.8_eV": {"here": 0, "at_the_same_sites_in_the_perfect_film": 1}}, "mean_seconds_for_one_hole_on_16_vCPUs,_with_the_last_two_starting_from_r²SCAN's_orbitals": {"the start in PBEsol": 337, "r²SCAN": 350, "LAK": 388, "HSE06": 2889}, "run_times": ["r²SCAN ground state, with core levels and field gradients, in VASP, 2 runs (161 to 162 atoms): 502 to 818 s each on 16 vCPUs (AMD EPYC).", "single points with a core hole in r²SCAN, then LAK, then HSE06, in VASP, 3 runs (161 atoms): 3,699 to 4,445 s each on 16 vCPUs (AMD EPYC, Intel Xeon).", "LAK ground state, with core levels and field gradients, in VASP (161 atoms): 411 s on 16 vCPUs (AMD EPYC).", "HSE06 ground state, with core levels and field gradients, in VASP (161 atoms): 3,702 s on 16 vCPUs (AMD EPYC)."]}